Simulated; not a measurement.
{"formula": "BeSiN2", "space_group": "Pna2_1", "property": "the elastic constants, and the bulk, shear and Young's moduli", "method": {"name": "small strains, starting from the crystal as relaxed in r²SCAN+D3", "program": "our DFT code", "run_in": "r²SCAN+D3", "as_run": ["Our DFT code strained the relaxed crystal, in r²SCAN+D3."], "in_general": "The cell is strained slightly along each independent direction, its atoms are relaxed, and the elastic constants are read from the stresses, in the ground state's own method and magnetic order. The moduli are Hill's means for a dense polycrystal at 0 K. They say how a perfect crystal gives at first, and nothing of when it yields or breaks. Our DFT code, VASP or ABINIT gives the forces and stresses, and our own scripts fit the constants to them. Outside our DFT code they also relax the atoms, and they correct VASP's stress for its cutoff."}, "notes": ["Our DFT code strained the relaxed crystal, in r²SCAN+D3."], "values": {"bulk_modulus_in_GPa": 241, "shear_modulus_in_GPa": 191, "Young's_modulus_in_GPa": 452}, "structure": {"cell": {"a": 4.954, "b": 5.72, "c": 4.656}, "sites": [["Be", "4a", 0.0829, 0.1252, 0], ["Si", "4a", 0.0854, 0.625, -0.0004], ["N", "4a", 0.0843, 0.1277, 0.3791], ["N", "4a", 0.0794, 0.6225, 0.3744]], "relaxed_in": "r²SCAN+D3", "starting_structure": "a measured one from the Crystallography Open Database"}, "notes_on_the_results": {"notes": ["Elastic constants in GPa (atoms relaxed under strains of about 1%, x along a and y in the plane of a and b): C₁₁ = 536, C₁₂ = 129, C₁₃ = 81.0, C₂₂ = 499, C₂₃ = 79.6, C₃₃ = 553, C₄₄ = 170, C₅₅ = 162, C₆₆ = 198.", "A polycrystal, by Hill's mean: bulk modulus 241 GPa, shear modulus 191 GPa, Young's modulus 452 GPa, Poisson's ratio 0.19."]}, "run_times": {"this_calculation": ["Our DFT code, r²SCAN+D3 relaxation in a fixed cell for the elastic constants, 6 runs (16 atoms, 150 k-points): from 10 s (5 steps) to 21 s (4 steps) on 16 vCPUs, summing to 78 s."]}}